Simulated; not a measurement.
{"formula": "Rb5KBi2", "space_group": "P-6m2", "property": "band gap", "method": {"name": "HSE06, without phonons or spin–orbit coupling, but for the values that name the coupling", "program": "dft", "known_error": "In our tests on 27 semiconductors to which it gave under 1 eV, HSE06 missed the measured gap by 0.2 eV on average."}, "notes": ["The change that spin–orbit coupling makes to the gap is from HSE06 made self-consistent with it.", "In our tests on 16 gaps under 4 eV, HSE06 with the coupling was 0.2 eV narrower than measured on average, and it can be 1 eV narrower in an ionic crystal."], "caution": "Some of these results are doubtful; see the notes after them.", "values": {"band_gap_eV": 0.3, "gap_type": "indirect", "valence_top_at": "M", "conduction_bottom_at": "Γ", "least_direct_gap_eV": 0.45, "least_direct_gap_at": "Γ", "band_gap_with_spin_orbit_eV": 0.0}, "structure": {"cell": {"a": 6.319, "c": 11.354}, "sites": [["Rb", "1a", 0, 0, 0], ["Rb", "2h", "1/3", "2/3", 0.3335], ["Rb", "2i", "2/3", "1/3", 0.1664], ["K", "1b", 0, 0, 0.5], ["Bi", "1c", "1/3", "2/3", 0], ["Bi", "1f", "2/3", "1/3", 0.5]], "relaxed_in": "r²SCAN+rVV10", "starting_structure": "a calculated one from the Open Quantum Materials Database"}, "ground_state": {"method": "r²SCAN+rVV10", "program": "dft", "energy_above_hull_meV_per_atom": 4, "band_gap_eV": 0.16, "band_gap_with_spin_orbit_eV": 0.0, "magnetic_order": "none"}, "notes_on_the_results": {"notes": ["With the coupling, any gap is under 0.05 eV.", "The remaining notes are on the crystal's structure and ground state.", "Spin–orbit coupling takes the ground state's density of states at the Fermi level from 0.00 to 0.84 per eV per atom."]}, "run_times": {"this_property": ["HSE06 single point with band energies, 6 runs (8 atoms): from 14 s (18 k-points, bands at 3 k-points) to 75 s (75 k-points, bands at 6 k-points) on 16 vCPUs, summing to 3.6 min.", "HSE06+SOC single point with band energies (8 atoms, 32 k-points, bands at 1 k-point): 1.7 min on 32 vCPUs (Intel Xeon).", "Together these used 1.9 vCPU-hours."]}}